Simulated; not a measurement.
{"formula": "Ba8IrAu3", "space_group": "C222", "property": "relaxed structure and formation energy", "method": {"name": "r²SCAN", "program": "our DFT code", "known_error": "On alloys and other crystals with few anions or none in our tests, it missed measured formation enthalpies by 0.05 eV per atom and volumes by 1.5% on average. Its competing phases and elements may have used any of our builds. Put on one zero, their energies agreed within 0.13 meV per atom in nine of ten, but about one magnetic run in fifty ended in another state."}, "notes": ["A learned potential took the relaxation's first steps, and DFT finished it. No distortion of lower symmetry was looked for, except any that an order of spins or orbitals brings, so the crystal may be unstable against one.", "The values with spin–orbit coupling rest on a further run, with no atom moved. All the others leave it out. In our tests on six compounds, our DFT code and VASP differed by 0.01 eV per atom on average in the coupling's effect on the formation energy.", "The hull is built from a list of measured and predicted phases of these elements, in the same method. Most of those were relaxed by a learned potential and then loosely by DFT, which in a few left the potential's cell as it was.", "In our tests the cohesive energies of 22 transition metals missed by 0.4 eV per atom on average, and a compound carries its elements' errors in proportion.", "The states at the Fermi level are averaged over about 0.1 eV.", "A label such as Ba1 counts that element's sites, in the structure's order.", "The formation energy is relative to bcc Ba, fcc Ir and fcc Au.", "Our list of phases has no other structure of this formula, so none was compared."], "values": {"formation_energy_eV_per_atom": -0.504, "energy_above_hull_meV_per_atom": 0, "cohesive_energy_eV_per_atom": 3.31, "band_gap_eV": 0.0, "states_at_fermi_level_per_eV_per_atom": 0.55, "unenhanced_sommerfeld_coefficient_mJ_per_K2_per_mol_of_atoms": 1.29, "density_g_per_cm3": 5.39, "volume_Å3_per_atom": 48.29, "magnetic_order": "none", "formation_energy_with_spin_orbit_eV_per_atom": -0.489, "band_gap_with_spin_orbit_eV": 0.0, "states_at_fermi_level_with_spin_orbit_per_eV_per_atom": 0.54, "dimensions_of_bonding": 3, "is_polar": false, "nearest_neighbours_Å": {"Ba–Ir": 3.03, "Ba–Au": 3.26}, "neighbours": {"Ba1": "1 Ir at 3.03 Å and 2 Au at 3.30 Å", "Ba2": "3 Au (1 at 3.26 and 2 at 3.27 Å)", "Ba3": "1 Ir at 3.05 Å and 2 Au at 3.28 Å", "Ir": "6 Ba (2 at 3.03 and 4 at 3.05 Å) [octahedron]", "Au1": "6 Ba (2 at 3.26 and 4 at 3.28 Å) [octahedron, angles 82 to 98°]", "Au2": "6 Ba (2 at 3.27, 2 at 3.28 and 2 at 3.30 Å) [octahedron, angles 80 to 96°]"}, "lowest_mixture_of_other_formulas": [{"formula": "Ba3Au2", "space_group": "R-3", "share_of_atoms": 0.417, "formation_energy_eV_per_atom": -0.657, "structure_is_from": "the Materials Project"}, {"formula": "Ba4Ir", "space_group": "Cmmm", "share_of_atoms": 0.417, "formation_energy_eV_per_atom": -0.211, "structure_is_from": "OQMD"}, {"formula": "BaAu", "space_group": "Pnma", "share_of_atoms": 0.167, "formation_energy_eV_per_atom": -0.789, "structure_is_from": "the Materials Project"}], "energy_above_that_mixture_meV_per_atom": -11}, "structure": {"cell": {"a": 9.215, "b": 13.503, "c": 9.314}, "sites": [["Ba", "4g", 0, 0.2247, 0], ["Ba", "4h", 0, 0.2412, 0.5], ["Ba", "8l", 0.2323, 0.0074, 0.2335], ["Ir", "2a", 0, 0, 0], ["Au", "2d", 0, 0, 0.5], ["Au", "4k", 0.25, 0.25, 0.2515]], "relaxed_in": "r²SCAN", "before_relaxation": {"source": "a calculated one from the Alexandria database", "space_group": "C222", "cell": {"a": 9.26, "b": 13.514, "c": 9.405}, "sites": [["Ba", "4g", 0, 0.2276, 0], ["Ba", "4h", 0, 0.2423, 0.5], ["Ba", "8l", 0.2338, 0.0054, 0.2342], ["Ir", "2a", 0, 0, 0], ["Au", "2d", 0, 0, 0.5], ["Au", "4k", 0.25, 0.25, 0.2518]]}}, "notes_on_the_results": {"notes": ["The relaxed crystal is itself among the listed phases, one from Alexandria.", "No lower state came from starting with parallel spins."]}, "run_times": {"relaxation_and_ground_state": ["The learned potential PET-MAD, first guess at the structure, which DFT may not use (12 atoms): 14 s on 4 vCPUs (AMD EPYC).", "Our DFT code, r²SCAN single point, 4 runs (12 atoms): from 27 s (60 k-points, light settings) to 4.1 min (60 k-points, spin-polarised, light settings) on 4 vCPUs (AMD EPYC), summing to 6.7 min.", "Our DFT code, r²SCAN relaxation, 2 runs (12 atoms): 24 s (72 k-points, 6 steps) and 29 s (180 k-points, 2 steps) on 16 vCPUs (AMD EPYC).", "Our DFT code, r²SCAN single point with band energies (12 atoms, 72 k-points, bands at 76 k-points): 26 s on 16 vCPUs (AMD EPYC).", "Our DFT code, r²SCAN single point with density of states (12 atoms, 48 k-points, 384-point k-mesh for the density of states): 23 s on 16 vCPUs (AMD EPYC).", "Our DFT code, r²SCAN+SOC single point with density of states (12 atoms, 48 k-points, 384-point k-mesh for the density of states): 2.0 min on 16 vCPUs (AMD EPYC).", "Together these used 87 vCPU-minutes."]}}